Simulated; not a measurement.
{"formula": "NbW2Mo3", "space_group": "Cmmm", "property": "electric field gradients and quadrupole couplings", "method": {"name": "r²SCAN", "program": "dft", "known_error": "In our tests on 74 crystals, 83 quadrupole couplings of various elements lay typically 10% from the measured ones, and within 25% four times in five, though small ones can be far off."}, "notes": ["The gradients are for atoms at rest. Vzz is the tensor's principal value of largest size. A coupling is the size of eQVzz/h, for the isotope's tabulated quadrupole moment Q (Stone, IAEA, INDC(NDS)-0833, 2021). A site's number counts its element's sites in the structure's order.", "Spin–orbit coupling is left out, which can move the gradients at and beside W. In our tests it moved some heavy elements' by next to nothing, and Bi's in Bi₂Se₃ by over half.", "We haven't compared a gradient at W with measurement, so the known error doesn't cover it."], "caution": "Some of these results are doubtful; see the notes after them.", "values": {"sites": {"Nb": {"Vzz_1e21_V_per_m2": 1.76, "asymmetry": 0.03, "Vzz_axis": "along c", "isotope": "93Nb", "quadrupole_coupling_size_MHz": 13.6, "highest_NQR_line_MHz": 2.27}, "W": {"Vzz_1e21_V_per_m2": -1.99, "asymmetry": 0.19}, "Mo1": {"Vzz_1e21_V_per_m2": -2.66, "asymmetry": 0.87, "isotope": "95Mo", "quadrupole_coupling_size_MHz": 1.42, "highest_NQR_line_MHz": 0.382}, "Mo2": {"Vzz_1e21_V_per_m2": null}}}, "structure": {"cell": {"a": 4.509, "b": 9.538, "c": 4.481}, "sites": [["Nb", "2a", 0, 0, 0], ["W", "4i", 0, 0.3315, 0], ["Mo", "2c", 0.5, 0, 0.5], ["Mo", "4j", 0, 0.168, 0.5]], "relaxed_in": "r²SCAN", "starting_structure": "a calculated one from the Alexandria database"}, "ground_state": {"method": "r²SCAN", "program": "dft", "energy_above_hull_meV_per_atom": 23, "magnetic_order": "none"}, "notes_on_the_results": {"notes": ["In 10²¹ V/m², Vzz comes out as +0.21 (asymmetry 0.93) at Mo2. That isn't given as a value, since it changes much with the k-points.", "By Löwdin's projections, Nb's d orbitals hold 4.34 electrons, and dxy + dx²−y² − (dxz + dyz)/2 − dz² is +0.03, with z along the axis of Vzz. These counts move charge from anions to cations, so they compare only between sites with like neighbours, and to about 0.03 electron. A positive imbalance makes Vzz more positive, but uneven p orbitals, which aren't counted, often outweigh it.", "At W and Mo1, a coarser mesh of k-points may change the gradient by up to a quarter, or by 0.04 × 10²¹ V/m² where it is small.", "Where the asymmetry is near 1, Vzz's sign and axis say little."]}, "run_times": {"this_property": ["r²SCAN single point with electric field gradients (6 atoms, 3,888 k-points): 16 s on 16 vCPUs (AMD EPYC).", "r²SCAN single point with electric field gradients (6 atoms, 1,890 k-points): 26 s on 4 vCPUs (AMD EPYC).", "r²SCAN single point (6 atoms, 972 k-points): 23 s on 4 vCPUs (AMD EPYC).", "Together these used 7.5 vCPU-minutes."]}}